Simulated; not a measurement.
{"formula": "SrVO3", "space_group": "P4/mbm", "property": "infrared spectrum", "method": {"name": "PBEsol+U (U = 2.4 eV on V), from the harmonic vibrations at Γ and the Born charges", "program": "dft", "known_error": "In our tests of r²SCAN on 200 measured infrared and Raman lines of 41 crystals, half of the frequencies were within 1.6% and nine in ten within 7%, soft ones worst, but no intensity was compared with a measurement; none of those tests was on a magnet or was in PBEsol+U."}, "notes": ["Only a few kinds of bond are examined in naming a mode's motion, so it may also stretch others.", "The lines are at their harmonic, transverse frequencies, and a negative one is imaginary. Stability away from Γ wasn't calculated. Intensities are areas, averaged over directions and for a mole of the formula as it's written. A relative one has the largest as 100, and is null where symmetry forbids the line. Brackets give the direction of the field that is absorbed. Only the main shares of the kinetic energy are given.", "The remaining notes are on the crystal's structure and ground state.", "r²SCAN+U can choose the wrong magnetic order, or give one to a crystal that really has none.", "A U can give moments to a compound with one d electron that really has none, as it does the metal SrVO₃, and VO₂, whose ions really pair."], "caution": "Some of these results are doubtful; see the notes after them.", "structure": {"cell": {"a": 5.406, "c": 3.936}, "sites": [["Sr", "2a", 0, 0, 0], ["V", "2c", 0, 0.5, 0.5], ["O", "2d", 0, 0.5, 0], ["O", "4h", 0.2407, 0.7407, 0.5]], "relaxed_in": "r²SCAN+U (U = 1 eV on V)", "starting_structure": "a calculated one from the Open Quantum Materials Database"}, "values": {"infrared_active_lines": 10, "strongest_line_cm-1": null}, "ground_state": {"method": "r²SCAN+U", "program": "dft", "energy_above_hull_meV_per_atom": 0, "magnetic_order": "antiferromagnetic"}, "notes_on_the_results": {"notes": ["In r²SCAN+U the gap is under 0.3 eV, so the crystal was relaxed again in PBEsol+U, with a U of 2.4 eV on V. These results are for that crystal, and the structure that is given is the one from which it began. The new cell is 1.4% smaller, and its gap on the k-mesh is 0.08 eV. In PBEsol+U the gap is only 0.08 eV, under our limit of 0.1 eV, below which the response to a field may not be converged. So the spectrum's numbers are only as calculated, and the instability is unsure too. None but the number of lines counts as a value.", "By symmetry, the optical modes are A1g + B1g + B2g + Eg, seen in Raman spectra alone; 3A2u + 7Eu, seen in infrared spectra alone; and A1u + A2g + 3B1u, seen in neither.", "The second strongest line, at 206 cm⁻¹, is 86% as strong as the strongest, so a small error could make them change places.", "The Born charges, as means over directions and each element's atoms, are 2.61 for Sr, 6.54 for V and −3.05 for O. A line's dipole needn't follow from the mean Born charges, since their principal values run from 5.11 to 8.38 for V and from −5.67 to −1.47 for O.", "An imaginary frequency means that in PBEsol+U the crystal would distort along that vibration. Moving the atoms along the vibration at 136i cm⁻¹ would lower the space group to P2_1/c or C2/m, or further, depending on how its components are combined.", "The remaining notes are on the crystal's structure and ground state.", "The crystal's relaxation began in space group Pnma with 20 atoms in the primitive cell, and ended within 0.03 Å of the higher symmetry of space group P4/mbm."]}, "run_times": {"this_property": ["PBEsol+U single point, 4 runs (20 atoms, 36 k-points, spin-polarised): from 6 s to 8 s on 4 vCPUs (AMD EPYC), summing to 28 s.", "PBEsol+U search for the lowest filling of the orbitals, 2 runs (20 atoms, 18 k-points, spin-polarised, light settings): 10 to 76 s each on 4 vCPUs (AMD EPYC).", "PBEsol+U relaxation, 3 runs (20 atoms, spin-polarised): from 8 s (96 k-points, 8 steps) to 11 s (392 k-points, 2 steps) on 16 vCPUs (AMD EPYC), summing to 30 s.", "PBEsol+U single point with band energies, 2 runs (20 atoms, 392 k-points, spin-polarised): 18 s (bands at 16 k-points) and 26 s (bands at 100 k-points) on 16 vCPUs (AMD EPYC).", "PBEsol+U DFPT Γ-point phonons, permittivity and Born charges with their ground state (20 atoms, 245 k-points, 384-point k-mesh for the field's response in a reduced basis, spin-polarised): 10 min on 32 vCPUs (AMD EPYC).", "Together these used 5.8 vCPU-hours."]}}